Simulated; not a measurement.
{"material": "amorphous SiO₂/largely crystalline HfO₂ with an oxide layer of 75% Ba and 25% B", "family": "dipole layers between amorphous silica and largely crystalline hafnia", "design": {"dopant": "B", "codopant": "Ba", "share": 75}, "added_cations_1e14_per_cm2": {"B": 1.81, "Ba": 5.44}, "method": "Learned potentials made this structure. NEP89 quenched the two films, and PET-MAD relaxed them, and then, with every mass set to 25 u, melted the middle of the stack at 5000 K, held it at 3200 K for 4.5 ps, cooled it to 1400 K in 9 ps and then to 100 K, and relaxed it. r²SCAN at 500 eV (PAW, Γ point, dipole correction) then relaxed it for up to 12 steps, towards 0.12 eV/Å. Atoms tagged 0 stayed where the potentials put them, and those tagged 2 moved as one body. The undoped stacks' and crystalline oxides' values were calculated beforehand in the DFT code, with the same PAW files. A threshold shift is the vacuum step of a blank, which is the same stack with a layer of HfO₂, less this stack's.", "check_against_measurements": "This method missed its check: for six elements, differences between mean shifts were 0.32 V off, where 0.25 was allowed and predicting no change gives 0.44. That supports a large change's direction, and not its size. The other quantities are unchecked. No measured shift was compared for B. No measured shift was compared for Ba.", "limits": "There is no silicon channel, gate metal or fixed charge, and the layer was put at the interface by hand. The potentials have no explicit long-range electrostatics. PET-MAD's energies favour large dipoles more than r²SCAN's do, so it probably exaggerates differences between layers. The slab's free faces can set its gap. The melt's height is fixed by an assumed volume for each oxide, which the added thickness mostly repeats.", "note": "This is one small glass. Its step scatters from glass to glass by 0.6 to 1.2 V, depending on the layer, so only the mean of many is a prediction. A state's shares are as the DFT code divides it among the atoms, and another division would give other shares.", "zero_of_the_shifts": "The blank only adds HfO₂ to HfO₂, which should shift nothing, yet its vacuum step lies 0.26 ± 0.05 V from that of the stack with no layer, for an unknown cause. So the zero of these shifts is unsure by about that much, and those from the blank were mostly more negative than the measured ones.", "threshold_shift_of_all_cells_V": {"mean": -1.201, "standard_error": 0.093, "cells": 127, "mean_from_the_stack_with_no_layer": -0.94}, "r2SCAN": {"vacuum_step_hafnia_less_silica_eV": -0.916, "slab_gap_eV": 4.514, "highest_filled_state_shares": {"O": 0.96, "Si": 0.0, "Hf": 0.04, "B": 0.0, "Ba": 0.0}, "lowest_empty_state_shares": {"O": 0.4, "Si": 0.0, "Hf": 0.59, "B": 0.0, "Ba": 0.0}, "threshold_shift_V": -0.138, "largest_force_left_eV_per_angstrom": 0.493, "dopants": {"B": {"effective_coordination_number": 2.48, "oxygen_bond_angstrom": 1.315, "share_of_its_oxygens_on_Si": 0.0, "share_of_its_oxygens_on_Hf": 0.8}, "Ba": {"effective_coordination_number": 5.47, "oxygen_bond_angstrom": 2.662, "share_of_its_oxygens_on_Si": 0.35, "share_of_its_oxygens_on_Hf": 0.61}}, "Si_O_Si_bridges": 45, "oxygens_on_one_Si": 6, "O_O_bonds": 0}, "structure_from_the_learned_potentials": {"cell_angstrom": [10.5, 10.5, 29.0], "elements": "O Si O O O Si Si Si Si O O Si O O Si O O Si O O O Si O O O O O Si Si Si O O O O O Si O Si O Si O O O Si Si O O O Si Si O O Si O Si O O O O O O Si O O Si O O O O O O Si Hf O O Hf O Hf O Hf O O Hf O Hf O O O O O Hf Hf Hf O O Hf O O O Hf O Hf O Hf O O O O Hf Hf Hf Hf O Hf O O O Hf O O O O O Hf O Hf O O O O Hf O O O O Hf O O O O O Hf O O O O B Ba O Ba O O Ba Ba O Ba O O B O Ba", "tags": "00010110100001111010110111100011010001011100000110011110100001100101011122221121112222111111222122112222111122111222211221212211111221112122221111111111111111111", "positions_angstrom": [[9.705, 2.914, 5.119], [5.353, 4.503, 6.53], [2.316, 9.972, 5.644], [6.375, 3.288, 10.068], [0.91, 6.389, 7.46], [8.493, 5.448, 12.197], [5.029, 2.7, 10.733], [0.956, 6.766, 5.861], [4.028, 7.465, 12.445], [6.154, 0.969, 7.726], [7.594, 1.298, 5.558], [10.492, 2.656, 8.27], [0.578, 3.699, 7.174], [7.393, 8.467, 10.132], [7.212, 2.597, 12.512], [1.702, 7.43, 9.832], [1.93, 10.002, 10.076], [9.18, 1.547, 5.896], [5.3, 9.856, 9.725], [6.654, 5.392, 6.151], [1.851, 4.028, 12.147], [1.802, 8.628, 10.957], [1.204, 1.643, 8.648], [0.644, 3.2, 14.382], [6.441, 9.946, 12.171], [5.614, 2.174, 12.155], [7.395, 4.217, 12.314], [7.882, 5.614, 7.156], [3.874, 9.891, 6.181], [2.011, 6.292, 8.646], [8.217, 6.591, 13.27], [6.246, 6.12, 9.741], [5.508, 2.968, 6.013], [3.243, 6.16, 11.897], [10.183, 0.298, 5.546], [0.75, 9.684, 6.11], [4.953, 0.424, 5.478], [7.625, 6.972, 9.544], [9.308, 1.839, 7.494], [2.772, 4.832, 11.126], [9.975, 0.403, 10.037], [4.085, 3.942, 10.961], [0.666, 5.363, 5.038], [6.073, 1.426, 6.16], [3.725, 6.947, 6.343], [9.153, 5.271, 6.312], [5.13, 4.514, 8.151], [2.159, 4.98, 9.598], [0.482, 3.512, 12.833], [10.303, 4.247, 5.853], [4.221, 5.457, 5.886], [9.849, 3.057, 9.708], [0.845, 0.127, 9.089], [8.165, 1.782, 11.436], [6.318, 4.609, 9.198], [3.804, 10.355, 7.745], [0.13, 2.085, 12.06], [2.442, 7.147, 5.407], [4.506, 8.368, 6.106], [0.769, 9.697, 7.743], [0.193, 8.203, 5.644], [6.021, 9.065, 10.919], [5.352, 7.715, 11.545], [7.91, 7.113, 7.807], [4.909, 0.551, 8.695], [0.608, 8.692, 11.994], [7.689, 4.542, 8.378], [4.344, 1.707, 9.671], [3.37, 6.848, 7.939], [3.106, 8.726, 11.972], [8.608, 6.214, 10.658], [9.642, 1.838, 10.793], [0.903, 6.564, 23.524], [0.895, 2.562, 21.956], [0.903, 5.087, 22.14], [4.401, 1.31, 23.536], [5.912, 8.985, 15.886], [2.764, 10.392, 17.76], [2.653, 5.414, 23.956], [1.005, 2.518, 19.828], [3.261, 6.316, 19.078], [7.708, 0.99, 18.113], [6.15, 3.973, 22.43], [6.153, 0.162, 23.962], [0.899, 1.307, 23.536], [7.899, 10.341, 22.142], [4.509, 8.781, 18.202], [2.696, 3.618, 20.35], [2.65, 8.762, 20.324], [1.026, 6.445, 18.422], [6.219, 4.995, 18.402], [4.361, 2.433, 19.664], [7.902, 6.563, 23.527], [4.398, 7.811, 21.948], [0.901, 10.342, 22.134], [4.382, 7.709, 16.094], [2.65, 2.604, 23.91], [7.896, 2.563, 21.95], [9.606, 3.779, 20.302], [7.908, 7.565, 19.802], [6.154, 7.853, 23.904], [7.9, 1.312, 23.534], [4.402, 10.338, 22.147], [2.651, 3.972, 22.434], [9.705, 6.544, 20.092], [6.226, 3.736, 20.24], [4.583, 0.907, 17.965], [9.803, 1.319, 19.493], [6.151, 9.225, 22.432], [9.65, 9.228, 22.42], [6.124, 10.251, 18.577], [9.458, 10.239, 18.226], [2.518, 1.253, 19.411], [4.402, 6.558, 23.531], [2.645, 7.856, 23.901], [9.644, 2.608, 23.912], [7.897, 7.813, 21.941], [0.797, 7.972, 19.829], [9.636, 10.49, 16.309], [9.652, 5.418, 23.954], [4.4, 5.087, 22.141], [0.174, 7.453, 15.318], [9.652, 7.858, 23.891], [4.424, 7.697, 19.876], [4.398, 2.559, 21.951], [2.65, 9.224, 22.426], [4.671, 3.688, 18.15], [2.755, 6.319, 16.74], [7.968, 3.736, 18.206], [6.167, 9.001, 20.271], [9.762, 5.065, 18.682], [9.652, 0.164, 23.952], [6.151, 5.412, 23.955], [9.583, 9.049, 20.23], [3.03, 9.202, 16.085], [7.858, 2.364, 19.744], [2.646, 0.161, 23.955], [6.087, 6.46, 19.814], [7.901, 5.09, 22.139], [0.903, 7.812, 21.938], [6.148, 2.604, 23.905], [9.649, 3.975, 22.435], [6.089, 1.208, 20.016], [9.891, 4.654, 12.454], [5.635, 6.179, 16.848], [0.904, 9.396, 18.337], [2.38, 6.331, 18.03], [7.8, 7.366, 15.859], [8.079, 6.209, 18.226], [9.071, 2.504, 15.911], [7.411, 2.064, 14.004], [7.861, 8.903, 18.252], [2.496, 3.593, 16.287], [5.35, 0.293, 14.276], [10.073, 5.283, 16.411], [1.086, 9.896, 14.701], [4.268, 7.453, 14.044], [2.019, 1.126, 16.508], [0.042, 6.34, 15.869], [0.666, 3.607, 18.197], [8.81, 8.907, 12.35]]}, "structure_after_r2SCAN": {"cell_angstrom": [10.5, 10.5, 29.0], "elements": "O Si O O O Si Si Si Si O O Si O O Si O O Si O O O Si O O O O O Si Si Si O O O O O Si O Si O Si O O O Si Si O O O Si Si O O Si O Si O O O O O O Si O O Si O O O O O O Si Hf O O Hf O Hf O Hf O O Hf O Hf O O O O O Hf Hf Hf O O Hf O O O Hf O Hf O Hf O O O O Hf Hf Hf Hf O Hf O O O Hf O O O O O Hf O Hf O O O O Hf O O O O Hf O O O O O Hf O O O O B Ba O Ba O O Ba Ba O Ba O O B O Ba", "tags": "00010110100001111010110111100011010001011100000110011110100001100101011122221121112222111111222122112222111122111222211221212211111221112122221111111111111111111", "positions_angstrom": [[9.705, 2.914, 5.119], [5.353, 4.503, 6.53], [2.316, 9.972, 5.644], [6.437, 3.149, 9.948], [0.91, 6.389, 7.46], [8.737, 5.443, 11.947], [5.088, 2.683, 10.689], [0.956, 6.766, 5.861], [3.886, 7.308, 12.241], [6.154, 0.969, 7.726], [7.594, 1.298, 5.558], [10.492, 2.656, 8.27], [0.578, 3.699, 7.174], [7.364, 8.352, 10.233], [7.31, 2.545, 12.41], [1.64, 7.359, 9.826], [1.92, 9.948, 10.074], [9.18, 1.547, 5.896], [5.405, 9.872, 9.657], [6.654, 5.392, 6.151], [1.962, 3.576, 11.702], [1.609, 8.564, 10.91], [1.204, 1.643, 8.648], [0.938, 3.3, 14.126], [6.168, 9.678, 12.215], [5.662, 2.242, 12.143], [7.731, 4.103, 12.133], [7.882, 5.614, 7.156], [3.874, 9.891, 6.181], [2.011, 6.292, 8.646], [8.309, 6.6, 12.946], [6.349, 6.02, 9.847], [5.508, 2.968, 6.013], [3.04, 5.971, 11.864], [10.183, 0.298, 5.546], [0.75, 9.684, 6.11], [4.953, 0.424, 5.478], [7.689, 6.921, 9.533], [9.308, 1.839, 7.494], [2.818, 4.679, 10.944], [9.967, 0.375, 9.972], [4.289, 4.055, 10.816], [0.666, 5.363, 5.038], [6.073, 1.426, 6.16], [3.725, 6.947, 6.343], [9.153, 5.271, 6.312], [5.13, 4.514, 8.151], [2.203, 4.906, 9.45], [0.614, 3.474, 12.592], [10.303, 4.247, 5.853], [4.221, 5.457, 5.886], [9.82, 3.038, 9.7], [0.857, 0.12, 9.079], [8.066, 1.573, 11.287], [6.328, 4.555, 9.203], [3.804, 10.355, 7.745], [-0.075, 2.056, 12.073], [2.442, 7.147, 5.407], [4.506, 8.368, 6.106], [0.769, 9.697, 7.743], [0.193, 8.203, 5.644], [5.91, 8.928, 10.836], [4.943, 7.661, 11.083], [7.91, 7.113, 7.807], [4.909, 0.551, 8.695], [0.294, 8.708, 11.758], [7.689, 4.542, 8.378], [4.314, 1.669, 9.709], [3.37, 6.848, 7.939], [2.789, 8.51, 12.074], [8.818, 6.12, 10.407], [9.566, 1.778, 10.717], [1.068, 6.258, 22.927], [1.06, 2.256, 21.359], [1.068, 4.781, 21.543], [4.566, 1.004, 22.939], [6.156, 8.941, 15.766], [2.87, 10.177, 17.203], [2.818, 5.108, 23.359], [1.177, 2.251, 19.239], [3.359, 5.999, 18.555], [7.882, 0.631, 17.514], [6.316, 3.667, 21.833], [6.318, -0.144, 23.366], [1.065, 1.001, 22.939], [8.064, 10.035, 21.545], [4.512, 8.487, 17.685], [2.872, 3.331, 19.746], [2.797, 8.472, 19.751], [1.156, 6.166, 17.799], [6.416, 4.681, 17.859], [4.557, 2.123, 19.076], [8.067, 6.257, 22.93], [4.563, 7.505, 21.352], [1.066, 10.036, 21.538], [4.586, 7.526, 15.715], [2.815, 2.298, 23.313], [8.062, 2.257, 21.353], [9.797, 3.466, 19.719], [8.052, 7.245, 19.254], [6.319, 7.547, 23.307], [8.066, 1.006, 22.937], [4.567, 10.032, 21.55], [2.816, 3.666, 21.837], [9.88, 6.256, 19.529], [6.393, 3.425, 19.652], [4.738, 0.62, 17.265], [10.002, 1.039, 18.795], [6.316, 8.919, 21.835], [9.816, 8.922, 21.823], [6.263, 9.867, 17.844], [9.608, 9.887, 17.631], [2.714, 0.971, 18.852], [4.567, 6.252, 22.934], [2.81, 7.55, 23.304], [9.809, 2.302, 23.315], [8.062, 7.507, 21.344], [0.963, 7.676, 19.241], [9.653, 9.96, 15.672], [9.818, 5.112, 23.357], [4.566, 4.781, 21.544], [0.426, 6.992, 14.704], [9.817, 7.552, 23.294], [4.569, 7.369, 19.322], [4.563, 2.253, 21.354], [2.815, 8.918, 21.829], [4.883, 3.372, 17.548], [2.964, 6.226, 16.213], [8.146, 3.398, 17.635], [6.306, 8.683, 19.639], [9.919, 4.775, 18.132], [9.818, -0.142, 23.355], [6.317, 5.106, 23.358], [9.768, 8.764, 19.638], [3.374, 9.155, 15.458], [8.006, 2.011, 19.134], [2.812, -0.145, 23.358], [6.226, 6.137, 19.273], [8.066, 4.784, 21.542], [1.069, 7.506, 21.341], [6.313, 2.298, 23.308], [9.815, 3.669, 21.838], [6.232, 0.898, 19.346], [10.206, 4.77, 12.226], [5.81, 5.97, 16.376], [1.074, 9.072, 17.708], [2.522, 6.111, 17.481], [8.006, 7.15, 15.429], [8.217, 5.879, 17.715], [9.514, 2.176, 15.551], [7.551, 1.963, 13.87], [8.062, 8.548, 17.712], [2.806, 3.408, 15.87], [5.315, 0.352, 14.337], [10.022, 4.988, 15.882], [1.237, 9.435, 14.242], [4.505, 7.218, 13.714], [1.996, 0.912, 16.019], [0.152, 5.92, 15.267], [0.856, 3.359, 17.611], [8.625, 9.265, 12.502]]}, "run_times": ["melt and quench of 2 cells with the learned potential PET-MAD, 64 runs (161 atoms): 2,412 to 5,776 s each on 4 vCPUs (AMD EPYC, Intel Xeon).", "r²SCAN relaxation, 127 runs (161 atoms): 145 to 1,361 s each on 16 vCPUs (AMD EPYC, Intel Xeon).", "HSE06 single point, 4 runs (161 atoms): 415 to 1,049 s each on 16 vCPUs (AMD EPYC, Intel Xeon)."]}